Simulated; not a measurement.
{"formula": "Ca3Si9B36C", "space_group": "R3m", "property": "vacancy", "of": {"defect": "C vacancy", "charge": 0}, "method": {"name": "r²SCAN supercell, relaxed in a fixed cell", "program": "dft", "known_error": "In 25 pure metals the vacancy's energy was 0.3 eV from the measured one on average and up to 1.1 eV off, and five vacancies other than O's in compounds with a gap were 0.2 to 1.1 eV too low; no alloy or metallic compound was checked, and of magnetic compounds only two oxides, whose O vacancies were 0.3 and 0.9 eV too high."}, "notes": ["It is in a supercell of 98 atoms that repeats every 10.1 Å.", "In the compound the chemical potential of C is at most its element's, and wherever it is lower, the vacancy costs less by as much.", "Only the neutral defect was calculated, though in a crystal with a gap a charged one may cost less.", "The remaining notes are on the crystal's structure and ground state.", "The gap in r²SCAN is typically 20 to 30% too narrow, by our tests."], "structure": {"cell": {"a": 10.146, "c": 16.558}, "sites": [["Ca", "9b", 0.1661, 0.8339, 0], ["Si", "3a", 0, 0, 0.0945], ["Si", "3a", 0, 0, 0.2364], ["Si", "3a", 0, 0, 0.7116], ["Si", "9b", 0.1325, 0.8675, 0.2728], ["Si", "9b", 0.1999, 0.8001, 0.7288], ["B", "9b", 0.0858, 0.9142, 0.5632], ["B", "9b", 0.1432, 0.8568, 0.3982], ["B", "9b", 0.1855, 0.8145, 0.6034], ["B", "9b", 0.2366, 0.7634, 0.4367], ["B", "18c", 0.0007, 0.1783, 0.8642], ["B", "18c", 0.0069, 0.2952, 0.5518], ["B", "18c", 0.0393, 0.3631, 0.4505], ["B", "18c", 0.1603, 0.4908, 0.1356], ["C", "3a", 0, 0, 0.6006]], "relaxed_in": "r²SCAN", "starting_structure": "a guess, made by putting other elements into another crystal's structure, and relaxing or resizing it with learned potentials"}, "values": {"formation_energy_with_its_atom_put_in_its_element_eV": 4.54, "the_same_with_no_atom_moved_eV": 6.02, "element_as": "graphite (space group P6_3/mmc)", "change_of_net_moment_muB": 2.0}, "ground_state": {"method": "r²SCAN", "program": "dft", "energy_above_hull_meV_per_atom": 0, "magnetic_order": "none"}, "notes_on_the_results": {"notes": ["Relaxing moves the nearest atoms: 3 B by 0.10 Å outwards; 1 Si by 0.60 Å inwards. The distances that shorten by 0.4 Å or more, to under 3.6 Å, are 3 B–Si from 2.88 to 2.39 Å.", "The crystal's gap in r²SCAN is 1.87 eV, and the vacancy leaves 2.0 electrons in it, about 1.1 eV above the valence band.", "A learned potential (PET-OMat) gave DFT its first guess, and found no other low minimum by pushing the atoms around this vacancy. From the undistorted crystal, DFT reached the same energy."]}, "run_times": {"this_property": ["The learned potential PET-OMat, relaxations of a supercell with a vacancy (97 atoms, 1 defect position): 78 s on 16 vCPUs (AMD EPYC).", "r²SCAN relaxation in a fixed cell, 5 runs (2×2×2 k-mesh): from 17 s (97 atoms, 6 steps) to 38 s (97 atoms, spin-polarised, 6 steps) on 16 vCPUs (AMD EPYC), summing to 2.2 min.", "r²SCAN single point, 11 runs: from 11 s (49 atoms, 50 k-points) to 26 s (97 atoms, 2×2×2 k-mesh, spin-polarised) on 16 vCPUs (AMD EPYC), summing to 3.5 min.", "r²SCAN single point (49 atoms, 16 k-points): 17 s on 4 vCPUs (AMD EPYC).", "Together these used 1.9 vCPU-hours.", "Its runs, timed or not, include those on the perfect crystal, but not any shared ones behind its element's energy."]}}